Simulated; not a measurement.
{"material": "amorphous Hf₀.₆Sc₀.₄O₁.₃₁N₀.₃₃ on 4H-SiC", "family": "amorphous insulators on GaN and silicon carbide", "design": {"channel": "4H-SiC", "host": "Hf", "guest": "Sc", "share": 0.4, "nitrogen": 0.2}, "what": "one cell of amorphous Hf₀.₆Sc₀.₄O₁.₃₁N₀.₃₃", "formula": "Hf24Sc16N14O51", "method": "Quenched from the melt with the learned potential PET-MAD, which also gave the vibrations, and relaxed with its cell in r²SCAN (our DFT code). The gap with vibrations is from one snapshot, so its difference from the gap at rest is noisy. A gap is at Γ. It passes over one filled level for every 20 anions, and up to as many empty ones that are spread over fewer than ten atoms. The optical permittivity is from r²SCAN in VASP.", "check_against_measurements": {"summary": "Barriers for holes were compared with 18 photoemission values from three groups, mostly of simple oxides on GaN. A change of insulator within one group's values was 0.63 eV off, against 1.03 eV for predicting no change, but among the metal oxides alone it was hardly better than predicting no change. Barriers for electrons failed the same check (1.6 eV off, no better than no change), and oxynitrides, the interface's own dipole and the other properties are unchecked.", "properties": {"barrier for holes": {"bar": "missed, with an error in a change of 0.63 eV, where 0.5 was allowed and predicting no change gives 1.03", "least_change_taken_as_resolved": "0.65 eV"}}, "failed": {"barrier for electrons": "an error in a change of 1.63 eV, against a bar of 0.50 and 1.60 for predicting no change"}}, "known_limit": "Against 12 measured cases on GaN and SiC, ten of this method's conduction edges were within about 0.8 eV, as often high as low. MgO's was about 3 eV too low, and that of an oxide of Al and Ti 1.5 eV too high. So a change in the barrier for electrons between insulators was no better than predicting none.", "caveats": ["By our own rule, a cell is partly crystallised if its cations' strongest Bragg peak is over half a perfect crystal's. Glassy ones have 0.15 to 0.4 of it, and some lie between.", "The hybrid's gaps of these glasses can miss those of real films by about 2 eV either way. Silica's is 9.9 eV against a measured 8.9 (Afanas'ev and Stesmans, 2000), and MgO's barriers on GaN are 2.3 eV for holes and 0.1 for electrons, against a measured 1.2 and 2.8 (Supardan and colleagues, 2019)."], "quench_ps": 14.1, "partly_crystallised": false, "density_g_cm3": 7.523, "optical_permittivity_zz": 4.999, "gap_ev": {"r2scan": 3.565, "hse06": 4.402, "dielectric_dependent_pbe0": 4.745, "dielectric_dependent_pbe0_with_vibrations": 4.553}, "cations": {"Hf": {"anions_around": 6.333, "median_bond_angstrom": 2.136}, "Sc": {"anions_around": 5.938, "median_bond_angstrom": 2.136}}, "largest_force_left_ev_angstrom": 0.045, "structure_from_learned_potential": {"lattice_angstrom": [[10.985, 0.0, 0.0], [0.0, 10.985, 0.0], [0.0, 0.0, 10.985]], "sites_fractional": [["Hf", 0.4847, 0.9566, 0.6248], ["O", 0.0407, 0.9831, 0.9097], ["O", 0.0336, 0.3713, 0.4444], ["Hf", 0.7629, 0.0519, 0.4943], ["Sc", 0.454, 0.719, 0.8028], ["O", 0.2217, 0.5758, 0.427], ["O", 0.8414, 0.9086, 0.801], ["Sc", 0.2192, 0.3462, 0.859], ["O", 0.4379, 0.6725, 0.3874], ["O", 0.982, 0.6165, 0.4792], ["O", 0.4636, 0.129, 0.1878], ["O", 0.5547, 0.5792, 0.9142], ["O", 0.8547, 0.7998, 0.5618], ["N", 0.8247, 0.174, 0.8463], ["Sc", 0.2092, 0.6544, 0.0602], ["Hf", 0.7378, 0.7965, 0.3879], ["Sc", 0.6046, 0.0081, 0.1394], ["O", 0.0931, 0.9276, 0.683], ["Hf", 0.8363, 0.5766, 0.5852], ["Hf", 0.5956, 0.2364, 0.3085], ["N", 0.9108, 0.1488, 0.5911], ["Hf", 0.8489, 0.3151, 0.4255], ["Hf", 0.9608, 0.0701, 0.755], ["Sc", 0.9076, 0.859, 0.98], ["O", 0.6027, 0.62, 0.1912], ["O", 0.4438, 0.1814, 0.4089], ["O", 0.1023, 0.1919, 0.7608], ["Sc", 0.3387, 0.0344, 0.3255], ["N", 0.6696, 0.0597, 0.6814], ["N", 0.4189, 0.4472, 0.4886], ["O", 0.2219, 0.1302, 0.204], ["O", 0.1819, 0.2536, 0.0132], ["Hf", 0.3369, 0.2668, 0.1299], ["Hf", 0.7434, 0.5599, 0.903], ["O", 0.2166, 0.7056, 0.6213], ["Sc", 0.2667, 0.5192, 0.6177], ["O", 0.6921, 0.0753, 0.3013], ["N", 0.8518, 0.3926, 0.6084], ["N", 0.3569, 0.8985, 0.7627], ["Sc", 0.1143, 0.0829, 0.0533], ["Hf", 0.7105, 0.8241, 0.6794], ["O", 0.8345, 0.6917, 0.9714], ["Hf", 0.4293, 0.9546, 0.9274], ["Hf", 0.4741, 0.7542, 0.2121], ["Sc", 0.0646, 0.5348, 0.3393], ["Sc", 0.2254, 0.0504, 0.5912], ["O", 0.718, 0.632, 0.7248], ["Hf", 0.8562, 0.0754, 0.196], ["N", 0.1201, 0.4526, 0.7288], ["O", 0.5266, 0.7585, 0.6369], ["Sc", 0.0301, 0.5644, 0.8562], ["Hf", 0.1882, 0.8694, 0.8497], ["Hf", 0.0403, 0.7645, 0.5921], ["Hf", 0.7326, 0.2508, 0.6834], ["O", 0.3385, 0.3554, 0.7255], ["O", 0.1516, 0.495, 0.9863], ["O", 0.2589, 0.9919, 0.9768], ["O", 0.4287, 0.5624, 0.7107], ["O", 0.7115, 0.211, 0.1295], ["N", 0.2111, 0.3803, 0.2416], ["O", 0.0834, 0.7366, 0.9323], ["O", 0.9539, 0.2122, 0.0783], ["O", 0.9593, 0.654, 0.7161], ["N", 0.7079, 0.6131, 0.4484], ["O", 0.6107, 0.8567, 0.2699], ["N", 0.3551, 0.9309, 0.4977], ["O", 0.3874, 0.1138, 0.6557], ["O", 0.3188, 0.7475, 0.9365], ["Sc", 0.129, 0.2267, 0.3588], ["N", 0.6477, 0.9022, 0.5153], ["O", 0.712, 0.4617, 0.0687], ["Sc", 0.5159, 0.4916, 0.0808], ["Sc", 0.0047, 0.8206, 0.2744], ["O", 0.908, 0.4438, 0.9342], ["O", 0.1821, 0.0667, 0.4182], ["O", 0.1065, 0.6752, 0.21], ["O", 0.3694, 0.5987, 0.1553], ["O", 0.0041, 0.9556, 0.1477], ["O", 0.6848, 0.3752, 0.8478], ["O", 0.3204, 0.8503, 0.2673], ["O", 0.1053, 0.8232, 0.4279], ["O", 0.94, 0.189, 0.3235], ["O", 0.5481, 0.0866, 0.9516], ["Hf", 0.0448, 0.3164, 0.628], ["Hf", 0.7658, 0.5468, 0.2352], ["O", 0.7186, 0.3869, 0.3149], ["N", 0.6944, 0.2231, 0.481], ["O", 0.4721, 0.3727, 0.2251], ["N", 0.4073, 0.3658, 0.9726], ["Hf", 0.8, 0.2941, 0.9912], ["O", 0.8646, 0.939, 0.3522], ["Hf", 0.3497, 0.4921, 0.324], ["Hf", 0.2835, 0.7757, 0.4386], ["Sc", 0.5353, 0.5996, 0.532], ["Hf", 0.7023, 0.0276, 0.8708], ["N", 0.7717, 0.9765, 0.0498], ["O", 0.2099, 0.2582, 0.5415], ["O", 0.5908, 0.8661, 0.8336], ["O", 0.8549, 0.7094, 0.2588], ["Hf", 0.4084, 0.2745, 0.5647], ["O", 0.9377, 0.4599, 0.2203], ["O", 0.4921, 0.8709, 0.0728], ["Sc", 0.0613, 0.3779, 0.1021], ["Hf", 0.4945, 0.4154, 0.8142], ["O", 0.5583, 0.3141, 0.6699]]}, "structure_after_r2scan": {"lattice_angstrom": [[10.999, 0.106, 0.087], [0.106, 10.925, 0.246], [0.087, 0.246, 11.056]], "sites_fractional": [["Hf", 0.4677, 0.9376, 0.6097], ["O", 0.0357, 0.9845, 0.9158], ["O", 0.0321, 0.3718, 0.4387], ["Hf", 0.789, 0.0607, 0.4919], ["Sc", 0.4387, 0.7108, 0.8027], ["O", 0.2208, 0.5638, 0.4261], ["O", 0.8426, 0.8871, 0.8293], ["Sc", 0.2144, 0.3124, 0.8403], ["O", 0.4328, 0.6674, 0.381], ["O", 0.9786, 0.6232, 0.4742], ["O", 0.4573, 0.1283, 0.1882], ["O", 0.5506, 0.5806, 0.9083], ["O", 0.8605, 0.8112, 0.5666], ["N", 0.8274, 0.1805, 0.8489], ["Sc", 0.2009, 0.6467, 0.0659], ["Hf", 0.724, 0.8092, 0.3904], ["Sc", 0.5979, 0.0125, 0.1417], ["O", 0.0901, 0.9204, 0.6902], ["Hf", 0.8372, 0.5877, 0.5888], ["Hf", 0.6015, 0.2423, 0.3072], ["N", 0.9437, 0.1538, 0.5826], ["Hf", 0.8462, 0.3371, 0.4103], ["Hf", 0.9488, 0.0549, 0.7498], ["Sc", 0.9074, 0.8465, 0.9961], ["O", 0.5995, 0.6232, 0.1839], ["O", 0.4538, 0.1759, 0.4117], ["O", 0.1146, 0.1772, 0.7523], ["Sc", 0.3367, 0.0339, 0.3278], ["N", 0.7571, 0.0445, 0.6839], ["N", 0.4299, 0.4423, 0.4895], ["O", 0.2148, 0.1287, 0.2091], ["O", 0.1842, 0.2506, 0.0139], ["Hf", 0.3354, 0.2674, 0.1295], ["Hf", 0.7401, 0.5633, 0.8994], ["O", 0.2179, 0.6945, 0.6097], ["Sc", 0.2677, 0.5055, 0.6155], ["O", 0.6895, 0.0762, 0.2994], ["N", 0.8523, 0.3995, 0.601], ["N", 0.3488, 0.8888, 0.7651], ["Sc", 0.1141, 0.0792, 0.0548], ["Hf", 0.7156, 0.8422, 0.6811], ["O", 0.8149, 0.6701, 0.0203], ["Hf", 0.4335, 0.9668, 0.9136], ["Hf", 0.4675, 0.7556, 0.2034], ["Sc", 0.0651, 0.5358, 0.3396], ["Sc", 0.2144, 0.0612, 0.6035], ["O", 0.7331, 0.6496, 0.7361], ["Hf", 0.8529, 0.0795, 0.195], ["N", 0.1225, 0.4394, 0.7316], ["O", 0.5302, 0.7572, 0.6442], ["Sc", 0.0395, 0.5552, 0.8545], ["Hf", 0.1839, 0.8688, 0.861], ["Hf", 0.0441, 0.7669, 0.5946], ["Hf", 0.7447, 0.2595, 0.6807], ["O", 0.3478, 0.344, 0.7251], ["O", 0.1464, 0.4945, 0.9943], ["O", 0.2606, 0.9918, 0.9738], ["O", 0.4236, 0.5573, 0.71], ["O", 0.7102, 0.2132, 0.1274], ["N", 0.2101, 0.3797, 0.2404], ["O", 0.0701, 0.7346, 0.9409], ["O", 0.9532, 0.2131, 0.0779], ["O", 0.9682, 0.65, 0.716], ["N", 0.6992, 0.6368, 0.4727], ["O", 0.5922, 0.8607, 0.2733], ["N", 0.3422, 0.9171, 0.4934], ["O", 0.388, 0.1011, 0.6554], ["O", 0.3057, 0.7325, 0.9383], ["Sc", 0.1235, 0.2259, 0.3586], ["N", 0.6462, 0.9261, 0.5202], ["O", 0.7016, 0.4542, 0.0578], ["Sc", 0.5131, 0.4926, 0.0781], ["Sc", 0.9967, 0.8213, 0.2833], ["O", 0.9059, 0.4494, 0.9308], ["O", 0.185, 0.0736, 0.4301], ["O", 0.1037, 0.6812, 0.218], ["O", 0.3658, 0.5989, 0.1578], ["O", 0.001, 0.9562, 0.1524], ["O", 0.6914, 0.3873, 0.8347], ["O", 0.3171, 0.8553, 0.2622], ["O", 0.1012, 0.8307, 0.428], ["O", 0.9277, 0.1929, 0.3239], ["O", 0.5525, 0.096, 0.9458], ["Hf", 0.0437, 0.3116, 0.6195], ["Hf", 0.7751, 0.5671, 0.1899], ["O", 0.7155, 0.4051, 0.3007], ["N", 0.7059, 0.2297, 0.4779], ["O", 0.4695, 0.3696, 0.2231], ["N", 0.4136, 0.3634, 0.9751], ["Hf", 0.803, 0.2969, 0.9878], ["O", 0.8634, 0.9423, 0.3545], ["Hf", 0.3541, 0.4867, 0.3256], ["Hf", 0.2739, 0.7671, 0.4275], ["Sc", 0.5278, 0.6047, 0.5335], ["Hf", 0.7121, 0.0275, 0.8824], ["N", 0.7695, 0.975, 0.0563], ["O", 0.219, 0.2692, 0.5407], ["O", 0.588, 0.8933, 0.8198], ["O", 0.8419, 0.722, 0.2607], ["Hf", 0.4197, 0.2667, 0.5654], ["O", 0.9389, 0.4638, 0.2203], ["O", 0.4909, 0.8751, 0.0607], ["Sc", 0.0638, 0.3745, 0.1052], ["Hf", 0.4963, 0.4076, 0.8147], ["O", 0.5634, 0.2863, 0.6828]]}, "run_times": ["r²SCAN and HSE06 on the channel's crystal in our DFT code (8 atoms): 8 s on 16 vCPUs (Intel Xeon).", "melt, quench and vibrations of the glass with PET-MAD, 6 runs (105 atoms): 1,985 to 2,296 s each on 4 vCPUs (AMD EPYC).", "r²SCAN relaxation of the glass in our DFT code, 6 runs (105 atoms): 165 to 854 s each on 16 vCPUs (AMD EPYC, Intel Xeon).", "levels of the glass in our DFT code, once with HSE06 and twice with dielectric-dependent PBE0, 6 runs (105 atoms): 443 to 799 s each on 16 vCPUs (AMD EPYC, Intel Xeon).", "melt and quench of the insulator on the channel with PET-MAD, 10 runs (279 atoms): 858 to 1,292 s each on 16 vCPUs (AMD EPYC, Intel Xeon).", "r²SCAN relaxation of the stack in our DFT code, 10 runs (375 atoms): 263 to 704 s each on 16 vCPUs (AMD EPYC, Intel Xeon)."]}